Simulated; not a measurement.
{"formula": "V5S4", "space_group": "I4/m", "property": "core-level shift in X-ray photoemission", "of": {"line": "V 2p", "reference": "vanadium, in space group 229"}, "method": {"name": "r²SCAN without spin–orbit coupling, with a core electron lifted to the Fermi level on one atom in a supercell of 54 atoms, and the valence electrons relaxed (ΔSCF). Our own script subtracts the reference crystal's result", "program": "VASP 6.6.1", "known_error": "Our only tests on magnets were ten lines of Fe, Co, Ni, NiO, Co₃Sn₂S₂, CuBi₂O₄ and VN (to which r²SCAN gives moments), of which divalent Cu's lay 1.5 eV below the measured one, and the others from 0.7 below to 0.4 above, while in ionic oxides without moments most lines were about 1 eV too high."}, "notes": ["The sites of V are numbered as the structure lists them, and a value without a site is the mean over its atoms.", "A positive shift is a higher binding energy than the reference's. The initial-state part is from the level's depth in the ground state, and the screening part is positive where the hole is screened less well than in the reference. Satellites, vibrations and surfaces are left out.", "The level's depth is from the crystal's own cell, and the screening part from two runs of the supercell with the same settings, with the hole and without. There the hole's atom is a species of its own, and the others may have softer PAW files.", "The reference was calculated at its measured structure.", "The remaining notes are on the crystal's structure and ground state.", "r²SCAN can give a metal moments that are too large, or that the real one lacks, and can choose the wrong order."], "values": {"binding_energy_from_the_fermi_level_eV": 512.2, "binding_energy_shift_eV": 0.1, "initial_state_part_eV": 0.35, "screening_part_eV": -0.26, "binding_energy_from_the_fermi_level_by_site_eV": {"V1": 512.42, "V2": 512.14}, "binding_energy_shift_by_site_eV": {"V1": 0.32, "V2": 0.04}, "initial_state_part_by_site_eV": {"V1": 0.16, "V2": 0.4}, "screening_part_by_site_eV": {"V1": 0.16, "V2": -0.36}, "counted_from": "the Fermi level", "reference_counted_from": "the Fermi level"}, "structure": {"cell": {"a": 9.061, "c": 3.248}, "sites": [["V", "2a", 0, 0, 0], ["V", "8h", 0.3017, 0.3798, 0], ["S", "8h", 0.0641, 0.2697, 0]], "relaxed_in": "r²SCAN", "starting_structure": "a measured one from the Crystallography Open Database"}, "ground_state": {"method": "r²SCAN", "program": "our DFT code", "energy_above_hull_meV_per_atom": 96, "magnetic_order": "antiferromagnetic"}, "notes_on_the_results": {"notes": ["The spins were started in the crystal's antiferromagnetic order. The reference, vanadium, is calculated with no moments allowed, so any shift includes what the moments themselves do. The calculated moment on V, if it is real, would split the line into a multiplet. That is left out, since the level is averaged over both spins, so a spectrum's tallest peak may lie elsewhere. The hole changes its atom's valence moment from 1.3 to 2.6 μB at V1 and from 1.4 to 2.9 μB at V2. A real line then has satellites, and this is the energy of its best screened part."]}, "run_times": {"this_property": ["VASP, r²SCAN ground state with its core levels, 2 runs: 14 s (1 atom, 25×25×25 k-mesh) and 21 min (18 atoms, 324 k-points, spin-polarised) on 16 vCPUs (AMD EPYC).", "VASP, r²SCAN ΔSCF core-level binding energy from a ground state and a core-hole run, 3 runs: from 2.9 min (27 atoms, 4×4×4 k-mesh) to 2.2 h (54 atoms, 36 k-points, spin-polarised) on 16 vCPUs, summing to 3.1 h.", "Together these used 56 vCPU-hours.", "Its runs, timed or not, include those on its reference."]}}